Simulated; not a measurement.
{"formula": "KNaZn2P2", "space_group": "P-3m1", "property": "spin–orbit splittings at the band edges", "method": {"name": "r²SCAN with spin–orbit coupling", "program": "dft", "known_error": "In our tests on 11 semiconductors with no atom heavier than tellurium, r²SCAN's split-off energies were typically 5% under the measured ones (in Carrier and Wei, arXiv:cond-mat/0403409), while its gaps are usually too narrow, and its spin splittings have had only one test against measurement (Sakano et al., arXiv:1205.3005)."}, "notes": ["The bands, and so the gap, were made self-consistent with spin–orbit coupling, with no atom moved.", "The crystal has an inversion, which with time reversal keeps every level twofold, so no band's spins are split.", "The remaining notes are on the crystal's structure and ground state.", "The gap in r²SCAN is typically 20 to 30% too narrow, by our tests."], "values": {"r²SCAN_gap_without_the_coupling_eV": 1.48, "r²SCAN_gap_with_the_coupling_eV": 1.47, "valence_top_at": "Γ", "conduction_bottom_at": "Γ", "valence_spin_splitting_meV": 0, "valence_spin_splitting_coefficient_α_eV_Å": 0, "conduction_spin_splitting_meV": 0, "conduction_spin_splitting_coefficient_α_eV_Å": 0}, "structure": {"cell": {"a": 4.035, "c": 9.334}, "sites": [["K", "1a", 0, 0, 0], ["Na", "1b", 0, 0, 0.5], ["Zn", "2d", "1/3", "2/3", 0.2763], ["P", "2d", "1/3", "2/3", 0.7293]], "relaxed_in": "r²SCAN", "starting_structure": "a calculated one from the Open Quantum Materials Database"}, "ground_state": {"method": "r²SCAN", "program": "dft", "energy_above_hull_meV_per_atom": 0, "magnetic_order": "none"}, "notes_on_the_results": {"notes": ["Without the coupling, neither edge is a threefold level that lies clear of the other bands, so no split-off energy is given."]}, "run_times": {"this_property": ["r²SCAN+SOC single point with band energies (6 atoms, 72 k-points, with a search for the band edges over many further k-points): 10 s on 16 vCPUs (Intel Xeon)."]}}